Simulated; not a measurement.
{"material": "amorphous B₅₄Mg₄₆ oxynitride with 21% N", "family": "silicate glasses and oxynitrides", "design": {"base": "B", "second": "Mg", "second_percent": 46, "third": null, "third_percent": 0, "fourth": null, "fourth_percent": 0, "nitrogen": 21}, "nominal_atomic_percent": {"B": 25.12, "Mg": 21.4, "N": 11.23, "O": 42.24}, "method": "One cell of this glass, which learned potentials quenched from the melt and DFT then relaxed. One cell's values scatter about the glass's. Springs kept the hot anions from pairing. So fast a quench leaves more disorder than a real glass has, and the composition may really crystallise or unmix. VASP then calculated the cells in r²SCAN+rVV10 at one k-point, without spin. A cell counts as relaxed if no force is over 0.15 eV/Å. A learned potential proposes how the ions follow a strain or a field, and directions in which it slides are pinned. That can leave one cell's modulus a fifth too high. The moduli are Voigt's averages, an upper bound. Neighbours are counted within 1.32 times the cation's usual distance to its three nearest anions, and their means are over the cations. The mean bond length averages each kind of bond's median. The formation energy is from the elements' crystals and molecules, whose runs had their own cutoff and k-meshes, with no correction. The electrons' responses are plain r²SCAN's. The spectrum is of independent electrons on a finer mesh, with the empty bands raised by HSE06's shift. Tauc's line is fitted where α is 30,000 to 200,000 per cm, and no gap is given where it ends well below the cells' lowest transitions. The index is at 633 nm, from ε∞ in a finite field, with that spectrum's dispersion.", "check_against_measurements": {"summary": "Against measurements on dense films and bulk glasses of oxides and oxynitrides, this method's mean error, and its root-mean-square error in a change, were: density 1% low and 5% (45 cases); Young's modulus 18% low and 21% (29 cases); index 1% high and 3% (34 cases); dielectric constant κ 3% low and 37% (76 cases); Tauc gap 13% low and 23% (31 cases, and 1 with no value). Over amorphous materials of all sorts, they were 1% high and 2% for 50 bond lengths, and 1% high and 13% for 53 coordination numbers. No formation energy or thermal conductivity was compared.", "properties": {"density": {"bar": "met", "least_change_taken_as_resolved": "12%"}, "Young's modulus": {"bar": "missed, with an error in a change of 21% (23% among films), against a bar of 11% and 64% for predicting no change", "least_change_taken_as_resolved": "26%"}, "refractive index": {"bar": "missed, with an error in a change of 4.1% among films, against a bar of 3.5% and 19% for predicting no change", "least_change_taken_as_resolved": "7%"}, "dielectric constant κ": {"bar": "missed, with an error in a change of 37% (45% among films), against a bar of 15% and 90% for predicting no change", "least_change_taken_as_resolved": "57%"}, "Tauc gap": {"bar": "missed, with an error in a change of 23%, against a bar of 9% and 39% for predicting no change", "least_change_taken_as_resolved": "26%"}, "mean bond length": {"bar": "missed, with an error in a change of 2.7% among films, against a bar of 2% and 22% for predicting no change", "least_change_taken_as_resolved": "4%"}, "mean coordination number": {"bar": "missed, with an error in a change of 13% (15% among films), against a bar of 10% and 69% for predicting no change", "least_change_taken_as_resolved": "17%"}}}, "atoms_in_the_cell": {"B": 26, "Mg": 22, "N": 12, "O": 43}, "density_g_per_cm3": 2.55, "youngs_modulus_gpa": 82.228, "mean_coordination": 3.917, "mean_bond_length_angstrom": 1.779, "formation_energy_ev_per_atom": -2.366, "static_dielectric_constant": 7.397, "refractive_index": 1.663, "tauc_gap_ev": 5.476, "bulk_modulus_gpa": 72.839, "shear_modulus_gpa": 31.341, "electronic_dielectric_constant": 2.716, "hse06_gap_between_levels_at_gamma_ev": 4.96, "failures": [], "structure_from_the_learned_potential": {"cubic_cell_side_angstrom": 10.304, "positions_angstrom": {"B": [[2.432, 3.636, 4.814], [1.167, 10.083, 1.331], [0.556, 10.269, 3.633], [3.333, 6.788, 1.296], [6.617, 4.07, 4.679], [2.837, 1.734, 0.65], [4.606, 7.784, 4.734], [10.25, 0.146, 6.129], [1.453, 6.035, 4.973], [5.614, 6.744, 0.81], [9.772, 8.721, 0.666], [10.304, 2.132, 4.667], [7.577, 9.934, 0.251], [6.057, 0.109, 2.056], [6.343, 0.217, 7.481], [8.078, 9.229, 2.492], [2.553, 7.925, 8.138], [3.157, 3.756, 7.293], [8.15, 1.037, 8.692], [8.301, 5.594, 7.481], [4.739, 0.143, 4.161], [9.229, 8.692, 4.654], [4.85, 7.193, 9.019], [0.854, 2.018, 2.251], [6.601, 3.672, 1.001], [1.347, 2.203, 6.829]], "Mg": [[5.558, 5.527, 2.979], [5.455, 1.566, 9.554], [0.466, 5.458, 7.919], [0.321, 0.427, 8.94], [4.78, 2.618, 3.452], [8.428, 6.148, 1.581], [8.589, 2.747, 6.501], [8.704, 5.956, 4.89], [9.134, 3.959, 2.915], [4.406, 9.122, 6.738], [8.845, 3.755, 9.626], [5.38, 5.518, 6.547], [4.372, 9.381, 0.177], [0.507, 7.309, 2.703], [8.283, 8.421, 7.491], [0.771, 8.06, 6.171], [2.233, 4.29, 2.252], [0.987, 6.423, 0.007], [2.958, 8.467, 3.245], [4.358, 4.513, 9.64], [5.527, 2.21, 6.444], [1.517, 3.288, 9.586]], "N": [[1.625, 1.213, 1.282], [4.274, 9.23, 4.657], [2.272, 3.165, 6.219], [8.49, 9.309, 1.147], [0.243, 1.567, 6.04], [4.42, 5.923, 0.949], [6.29, 0.15, 0.634], [1.109, 9.421, 2.644], [10.229, 9.716, 4.867], [0.568, 9.491, 0.183], [0.397, 1.386, 3.486], [7.271, 1.359, 7.651]], "O": [[4.521, 3.661, 7.274], [5.837, 3.538, 2.106], [2.594, 4.382, 8.36], [4.983, 1.27, 4.855], [8.868, 4.316, 7.686], [0.522, 3.309, 2.009], [1.672, 7.032, 8.618], [5.019, 0.595, 7.741], [4.865, 0.46, 2.682], [10.015, 9.749, 7.273], [2.385, 8.703, 7.064], [2.114, 4.956, 4.427], [3.86, 8.16, 8.749], [1.421, 1.887, 8.154], [0.623, 5.967, 6.05], [9.643, 3.289, 4.689], [2.883, 2.978, 3.721], [4.997, 6.024, 8.444], [6.99, 9.899, 2.952], [9.126, 1.823, 9.229], [7.013, 3.043, 5.452], [6.564, 9.26, 7.097], [2.074, 6.216, 1.632], [6.105, 3.394, 10.034], [7.368, 5.757, 6.513], [1.597, 7.279, 4.401], [8.779, 8.435, 3.378], [8.071, 10.002, 9.236], [8.956, 7.83, 5.634], [3.698, 0.936, 10.284], [3.389, 8.161, 1.32], [8.913, 6.632, 8.139], [4.791, 7.272, 5.977], [5.688, 7.671, 10.041], [7.953, 4.145, 1.082], [0.252, 4.716, 9.765], [7.425, 4.831, 3.875], [9.829, 7.358, 0.85], [3.002, 3.138, 0.608], [9.633, 5.838, 3.103], [5.26, 4.371, 4.652], [6.624, 6.678, 1.682], [4.468, 7.037, 3.612]]}}, "structure_relaxed_by_dft": {"cubic_cell_side_angstrom": 10.288, "positions_angstrom": {"B": [[2.43, 3.629, 4.806], [1.161, 10.065, 1.316], [0.541, 10.241, 3.615], [3.336, 6.784, 1.29], [6.608, 4.066, 4.664], [2.826, 1.727, 0.655], [4.59, 7.768, 4.723], [10.242, 0.14, 6.121], [1.46, 6.034, 4.964], [5.621, 6.747, 0.809], [9.736, 8.706, 0.667], [0.009, 2.124, 4.651], [7.552, 9.914, 0.249], [6.026, 0.122, 2.054], [6.353, 0.207, 7.455], [8.046, 9.207, 2.497], [2.554, 7.926, 8.116], [3.151, 3.756, 7.284], [8.145, 1.029, 8.656], [8.295, 5.577, 7.479], [4.719, 0.15, 4.166], [9.208, 8.672, 4.66], [4.866, 7.188, 8.99], [0.84, 2.018, 2.239], [6.588, 3.655, 1.002], [1.348, 2.207, 6.82]], "Mg": [[5.547, 5.52, 2.973], [5.408, 1.569, 9.559], [0.51, 5.409, 7.9], [0.327, 0.438, 8.928], [4.761, 2.596, 3.442], [8.424, 6.139, 1.605], [8.577, 2.752, 6.471], [8.684, 5.953, 4.888], [9.123, 3.955, 2.917], [4.412, 9.11, 6.731], [8.848, 3.742, 9.619], [5.37, 5.505, 6.534], [4.369, 9.361, 0.151], [0.527, 7.293, 2.695], [8.272, 8.41, 7.501], [0.763, 8.043, 6.181], [2.231, 4.298, 2.258], [0.972, 6.432, 10.284], [2.951, 8.471, 3.237], [4.349, 4.507, 9.621], [5.532, 2.21, 6.44], [1.514, 3.286, 9.593]], "N": [[1.612, 1.219, 1.273], [4.258, 9.22, 4.661], [2.267, 3.173, 6.214], [8.454, 9.287, 1.15], [0.272, 1.555, 6.016], [4.422, 5.927, 0.934], [6.265, 0.158, 0.632], [1.101, 9.39, 2.628], [10.208, 9.694, 4.857], [0.541, 9.483, 0.18], [0.372, 1.376, 3.462], [7.301, 1.335, 7.581]], "O": [[4.518, 3.656, 7.273], [5.829, 3.515, 2.113], [2.58, 4.385, 8.353], [4.957, 1.276, 4.867], [8.87, 4.296, 7.681], [0.524, 3.319, 2.005], [1.673, 7.027, 8.592], [5.032, 0.603, 7.745], [4.836, 0.483, 2.685], [10.001, 9.729, 7.274], [2.382, 8.715, 7.046], [2.123, 4.955, 4.414], [3.866, 8.153, 8.727], [1.418, 1.898, 8.156], [0.634, 5.96, 6.048], [9.642, 3.29, 4.688], [2.871, 2.966, 3.711], [5.01, 6.01, 8.429], [6.961, 9.897, 2.953], [9.111, 1.817, 9.219], [7.006, 3.027, 5.42], [6.546, 9.222, 7.074], [2.07, 6.212, 1.623], [6.082, 3.388, 10.016], [7.362, 5.722, 6.499], [1.604, 7.283, 4.399], [8.735, 8.413, 3.39], [8.044, 9.978, 9.215], [8.949, 7.808, 5.649], [3.679, 0.919, 10.271], [3.394, 8.163, 1.318], [8.892, 6.62, 8.145], [4.754, 7.248, 5.969], [5.707, 7.669, 10.014], [7.943, 4.13, 1.084], [0.256, 4.716, 9.756], [7.414, 4.836, 3.859], [9.807, 7.342, 0.868], [3.011, 3.139, 0.609], [9.64, 5.83, 3.121], [5.244, 4.37, 4.642], [6.624, 6.671, 1.687], [4.461, 7.03, 3.592]]}}, "run_times": ["melt and quench on the learned potential PET-MAD-S 1.6 (with VASP's single points, to correct its pressure), 6 runs (99 to 103 atoms): 5,793 to 6,206 s each on 4 vCPUs (AMD EPYC).", "r²SCAN+rVV10 relaxation in VASP, 6 runs (99 to 103 atoms): 186 to 431 s each on 16 vCPUs (AMD EPYC).", "r²SCAN response to a field in VASP, 4 runs (99 to 103 atoms): 377 to 859 s each on 16 vCPUs (AMD EPYC, Intel Xeon).", "r²SCAN+rVV10 force constants in VASP, 4 runs (99 to 103 atoms): 336 to 541 s each on 16 vCPUs (AMD EPYC).", "r²SCAN+rVV10 elastic constants in VASP, 6 runs (99 to 103 atoms): 519 to 1,370 s each on 16 vCPUs (AMD EPYC, Intel Xeon).", "HSE06 levels in VASP, 4 runs (99 to 103 atoms): 72 to 138 s each on 16 vCPUs (AMD EPYC, Intel Xeon).", "r²SCAN optical spectrum in VASP, 4 runs (99 to 103 atoms): 350 to 516 s each on 16 vCPUs (AMD EPYC)."]}